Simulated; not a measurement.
{"formula": "Mg8In3", "space_group": "P-1", "property": "relaxed structure and formation energy", "method": {"name": "r²SCAN", "program": "dft", "known_error": "On alloys and other crystals with few anions or none in our tests, it missed measured formation enthalpies by 0.05 eV per atom and volumes by 1.5% on average. Its competing phases and elements may have used any of our builds. Put on one zero, their energies agreed within 0.13 meV per atom in nine of ten, but about one magnetic run in fifty ended in another state."}, "notes": ["A learned potential took the relaxation's first steps, and DFT finished it. No distortion of lower symmetry was looked for, except any that an order of spins or orbitals brings, so the crystal may be unstable against one.", "The hull is built from a list of measured and predicted phases of these elements, in the same method. Most of those were relaxed by a learned potential and then loosely by DFT, which in a few left the potential's cell as it was.", "The states at the Fermi level are averaged over about 0.1 eV.", "A label such as Mg1 counts that element's sites, in the structure's order.", "The formation energy is relative to hcp Mg and tetragonal In.", "Our list of phases has no other structure of this formula, so none was compared."], "structure": {"cell": {"a": 8.352, "b": 8.472, "c": 8.589, "alpha": 69.65, "beta": 77.09, "gamma": 61.59}, "sites": [["Mg", "2i", 0.0073, 0.1015, 0.6378], ["Mg", "2i", 0.0382, 0.6211, 0.1123], ["Mg", "2i", 0.1031, 0.6668, 0.711], ["Mg", "2i", 0.3116, 0.9838, 0.1194], ["Mg", "2i", 0.3153, 0.2185, 0.3369], ["Mg", "2i", 0.3232, 0.1626, 0.7144], ["Mg", "2i", 0.3514, 0.7195, 0.891], ["Mg", "2i", 0.3849, 0.5576, 0.3354], ["In", "1a", 0, 0, 0], ["In", "1g", 0, 0.5, 0.5], ["In", "2i", 0.3463, 0.8366, 0.5033], ["In", "2i", 0.337, 0.3417, 0.9582]], "relaxed_in": "r²SCAN", "before_relaxation": {"source": "a guess, made by putting other elements into another crystal's structure, and relaxing or resizing it with learned potentials", "space_group": "P-1", "cell": {"a": 8.393, "b": 8.491, "c": 8.607, "alpha": 69.77, "beta": 78, "gamma": 60.86}, "sites": [["Mg", "2i", 0.0119, 0.0989, 0.643], ["Mg", "2i", 0.0345, 0.6225, 0.1044], ["Mg", "2i", 0.1177, 0.6534, 0.6996], ["Mg", "2i", 0.308, 0.9887, 0.1146], ["Mg", "2i", 0.3195, 0.2163, 0.3361], ["Mg", "2i", 0.327, 0.184, 0.707], ["Mg", "2i", 0.3463, 0.7255, 0.8857], ["Mg", "2i", 0.3909, 0.5582, 0.3333], ["In", "1a", 0, 0, 0], ["In", "1g", 0, 0.5, 0.5], ["In", "2i", 0.3414, 0.8395, 0.5002], ["In", "2i", 0.3419, 0.3417, 0.9616]]}}, "values": {"formation_energy_eV_per_atom": -0.101, "energy_above_hull_meV_per_atom": 15, "cohesive_energy_eV_per_atom": 2.0, "band_gap_eV": 0.0, "states_at_fermi_level_per_eV_per_atom": 0.33, "unenhanced_sommerfeld_coefficient_mJ_per_K2_per_mol_of_atoms": 0.77, "density_g_per_cm3": 3.58, "volume_Å3_per_atom": 22.73, "magnetic_order": "none", "dimensions_of_bonding": 3, "is_polar": false, "nearest_neighbours_Å": {"Mg–In": 2.89}, "neighbours": {"Mg1, Mg2 and Mg7": "4 In at 2.89 to 3.19 Å and 9 Mg at 3.00 to 3.60 Å", "Mg3": "3 In (1 at 2.93, 1 at 2.96 and 1 at 3.11 Å) and 10 Mg at 3.00 to 3.75 Å", "Mg4": "4 In at 2.93 to 3.12 Å and 8 Mg at 3.16 to 3.52 Å", "Mg5": "4 In at 2.96 to 3.18 Å and 8 Mg at 3.12 to 3.46 Å [distorted anticuboctahedron]", "Mg6": "3 In (1 at 2.97, 1 at 3.03 and 1 at 3.17 Å) and 7 Mg at 3.05 to 3.44 Å", "Mg8": "4 In at 3.02 to 3.40 Å and 9 Mg at 3.19 to 3.75 Å", "In1": "8 Mg at 2.89 to 2.97 Å [cube]", "In2": "12 Mg at 3.05 to 3.40 Å [icosahedron]", "In3 and In4": "10 Mg at 2.91 to 3.20 Å"}, "lowest_mixture_of_other_formulas": [{"formula": "Mg5In2", "space_group": "Ibam", "share_of_atoms": 0.636, "formation_energy_eV_per_atom": -0.119, "structure_is_from": "the Materials Project"}, {"formula": "Mg3In", "space_group": "Pm-3m", "share_of_atoms": 0.364, "formation_energy_eV_per_atom": -0.111, "structure_is_from": "the Materials Project"}], "energy_above_that_mixture_meV_per_atom": 15}, "notes_on_the_results": {"notes": ["No moments survive from a start with parallel spins."]}, "run_times": {"relaxation_and_ground_state": ["The learned potential PET-MAD, first guess at the structure, which DFT may not use (22 atoms): 14 s on 4 vCPUs (AMD EPYC).", "r²SCAN single point, 4 runs (22 atoms): from 8 s (3×3×3 k-mesh, spin-polarised) to 27 s (80 k-points, spin-polarised, light settings) on 16 vCPUs, summing to 63 s.", "r²SCAN relaxation, 2 runs (22 atoms): 20 s (100 k-points, 6 steps) and 87 s (210 k-points, 5 steps) on 16 vCPUs.", "r²SCAN single point with band energies (22 atoms, 100 k-points, bands at 258 k-points): 72 s on 16 vCPUs (Intel Xeon).", "Together these used 65 vCPU-minutes."]}}